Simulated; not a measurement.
{"material": "amorphous Ga₁₃In₈Se₇₉", "family": "infrared chalcogenide glasses", "design": {"base": "Se", "second": "Ga", "second_percent": 13, "third": "In", "third_percent": 8, "fourth": null, "fourth_percent": 0}, "nominal_atomic_percent": {"Ga": 13.0, "In": 8.0, "Se": 79.0}, "method": "A learned potential (a NEP) made 4 melts of about 100 atoms at 1400 K. The DFT code then cooled them on r²SCAN+rVV10's own forces, from 1200 to 300 K at 14 K/ps under 0.3 GPa, at Γ, with large-core PAW datasets, a cutoff of 300 eV, a smearing of 0.15 eV, steps of 10 fs and a loose convergence of the electrons. It then relaxed the atoms and the volume at 0 K, with its usual datasets. The load was chosen to bring six trial glasses near their measured densities when a learned potential cooled them. So fast a quench leaves more disorder than a real glass has, and the composition may really crystallise or unmix. The DFT code calculated the cells in r²SCAN+rVV10 at Γ, without spin. A cell counts as relaxed if no force is over 0.15 eV/Å. A learned potential proposes how the ions follow a strain or a field, and directions in which it slides are pinned. That can leave one cell's modulus a fifth too high. The moduli are Voigt's averages, an upper bound. Neighbours are counted within 0.4 Å of the sum of their covalent radii but not across four-membered rings, and their means are over the atoms. The mean bond length averages each kind of bond's median. The formation energy is from the elements' crystals, in the same build and at the same cutoff but on their own k-meshes, with no correction. The electrons' responses are plain r²SCAN's. ε∞ and the Born charges are by perturbation theory, on a shifted 2×2×2 mesh. The spectrum is the DFT code's, of independent electrons on a 2×2×2 mesh, with the empty bands raised by HSE06's shift. Tauc's line is fitted where α is 100,000 to 400,000 per cm. The index is at 1550 nm, from that spectrum alone. The index leaves out the defects' absorption, below the Tauc gap or under 0.25 eV in r²SCAN. From that cut up to the foot of the range of Tauc's fit, or to 0.2 eV above the cut if that is higher, ε₂ is capped by a curve of Tauc's form, (1 − cut/E)², which is scaled to meet the spectrum there, so that ε₂ falls to zero with no step. That shape is a choice. The index's standard error holds the cut and the cap still. A nearly gapless cell's index can be a fifth from the others'.", "check_against_measurements": "None of these values has been checked against measurements.", "density_g_per_cm3": {"mean": 4.589, "standard_error": 0.029, "cells": 4}, "youngs_modulus_gpa": null, "refractive_index": {"mean": 2.663, "standard_error": 0.018, "cells": 4}, "static_dielectric_constant": {"mean": 11.934, "standard_error": 0.317, "cells": 4}, "tauc_gap_ev": {"mean": 1.484, "standard_error": 0.033, "cells": 4}, "mean_coordination": {"mean": 2.685, "standard_error": 0.019, "cells": 4}, "mean_bond_length_angstrom": {"mean": 2.467, "standard_error": 0.003, "cells": 4}, "formation_energy_ev_per_atom": {"mean": -0.251, "standard_error": 0.006, "cells": 4}, "reuss_lower_bound_on_youngs_modulus_gpa": null, "neighbours": {"Ga": {"Se": {"number": 4.0, "median_distance_angstrom": 2.43}}, "In": {"Se": {"number": 4.375, "median_distance_angstrom": 2.659}}, "Se": {"Ga": {"number": 0.658, "median_distance_angstrom": 2.43}, "In": {"number": 0.443, "median_distance_angstrom": 2.659}, "Se": {"number": 1.196, "median_distance_angstrom": 2.367}}}, "spectrum": {"note": "Near and below the gap it includes the defect states that so fast a quench leaves. There one cell's transition can dominate, and so coarse a mesh can exaggerate it.", "photon_energy_ev": [0.5, 1.0, 1.5, 2.0, 2.5, 3.0, 3.5, 4.0, 4.5], "epsilon_2": [0.0, 0.534, 0.272, 1.374, 4.162, 6.196, 7.46, 7.616, 7.299]}, "each_cells_hse06_gap_between_levels_at_gamma_ev": [1.777, 0.58, 1.53, 1.562], "hse06_shift_of_the_spectrum_ev": 0.54, "each_cells_refractive_index": [2.692, 2.61, 2.679, 2.669], "notes_on_the_results": {"why_null": "Values of youngs_modulus_gpa and reuss_lower_bound_on_youngs_modulus_gpa that aren't known to be sound are left out.", "remarks": ["HSE06's highest filled and lowest empty levels at Γ may be a defect's.", "HSE06's shift is how much further apart it puts the six levels on each side of the gap, on average, than r²SCAN does.", "Tauc's line is fitted to the cells' mean r²SCAN spectrum of independent electrons, raised by HSE06's shift, where α is 100,000 to 400,000 cm⁻¹.", "The cells that have a spectrum have a mean density of 4.589 g/cm³.", "The index depends on the place and the shape of its cut. With a linear ramp from 0.2 eV below the cut to 0.2 eV above it, in place of the cap, it would be 2.667."]}, "run_times": ["melt and quench on a learned NEP in LAMMPS, and an anneal on PET-MAD-S 1.6, of which only 4 hot melts are used here, 6 runs (97 to 103 atoms): 756 to 872 s each on 4 vCPUs (AMD EPYC, Intel Xeon).", "r²SCAN+rVV10 dynamics in the DFT code, for one of a quench's four stages, 16 runs (97 to 103 atoms): 190 to 252 s each on one H100.", "r²SCAN+rVV10 relaxation, 4 runs (97 to 103 atoms): 96 to 285 s each on 8 vCPUs (AMD EPYC, Intel Xeon).", "r²SCAN optical spectrum and HSE06 levels in the DFT code, 4 runs (97 to 103 atoms): 110 to 209 s each on 16 vCPUs (AMD EPYC, Intel Xeon).", "r²SCAN+rVV10 elastic constants in the DFT code, with the ions' moves proposed by the learned potential PET-MAD-S 1.6, 4 runs (97 to 103 atoms): 225 to 525 s each on 16 vCPUs (AMD EPYC, Intel Xeon).", "r²SCAN response to a field in the DFT code, 4 runs (97 to 103 atoms): 20 to 30 s each on one H100.", "r²SCAN+rVV10 force constants in the DFT code, along moves proposed by the learned potential PET-MAD-S 1.6, 4 runs (97 to 103 atoms): 152 to 225 s each on 16 vCPUs (AMD EPYC, Intel Xeon)."]}